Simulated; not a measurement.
{"formula": "ZrTa6C3S6", "space_group": "C2/m", "property": "electric field gradients and quadrupole couplings", "method": {"name": "r²SCAN", "program": "dft", "known_error": "In our tests on 74 crystals, 83 quadrupole couplings of various elements lay typically 10% from the measured ones, and within 25% four times in five, though small ones can be far off."}, "notes": ["The gradients are for atoms at rest. Vzz is the tensor's principal value of largest size. A coupling is the size of eQVzz/h, for the isotope's tabulated quadrupole moment Q (Stone, IAEA, INDC(NDS)-0833, 2021). A site's number counts its element's sites in the structure's order.", "Spin–orbit coupling is left out, which can move the gradients at and beside Ta. In our tests it moved some heavy elements' by next to nothing, and Bi's in Bi₂Se₃ by over half."], "caution": "Some of these results are doubtful; see the notes after them.", "values": {"sites": {"Zr": {"Vzz_1e21_V_per_m2": -6.61, "asymmetry": 0.06, "isotope": "91Zr", "quadrupole_coupling_size_MHz": 28.1, "highest_NQR_line_MHz": 8.43}, "Ta1": {"Vzz_1e21_V_per_m2": -4.07, "asymmetry": 0.05, "isotope": "181Ta", "quadrupole_coupling_size_MHz": 312, "highest_NQR_line_MHz": 66.8}, "Ta2": {"Vzz_1e21_V_per_m2": -2.55, "asymmetry": 0.06, "isotope": "181Ta", "quadrupole_coupling_size_MHz": 195, "highest_NQR_line_MHz": 41.8}, "C1": {"Vzz_1e21_V_per_m2": 0.32, "asymmetry": 0.07}, "C2": {"Vzz_1e21_V_per_m2": 0.32, "asymmetry": 0.11}, "S1": {"Vzz_1e21_V_per_m2": -1.82, "asymmetry": 0.87, "Vzz_axis": "along b", "isotope": "33S", "quadrupole_coupling_size_MHz": 3.06, "highest_NQR_line_MHz": 1.71}, "S2": {"Vzz_1e21_V_per_m2": -1.78, "asymmetry": 0.85, "Vzz_axis": "at 49° to its shortest bond (to Ta)", "isotope": "33S", "quadrupole_coupling_size_MHz": 2.99, "highest_NQR_line_MHz": 1.66}}}, "structure": {"cell": {"a": 5.762, "b": 9.982, "c": 9.101, "beta": 102.26}, "sites": [["Zr", "2a", 0, 0, 0], ["Ta", "4i", 0.1236, 0, 0.3762], ["Ta", "8j", 0.1254, 0.334, 0.3749], ["C", "2d", 0, 0.5, 0.5], ["C", "4h", 0, 0.1684, 0.5], ["S", "4i", 0.2753, 0, 0.8143], ["S", "8j", 0.2301, 0.1682, 0.187]], "relaxed_in": "r²SCAN", "starting_structure": "a guess, made by putting other elements into another crystal's structure, and relaxing or resizing it with learned potentials"}, "ground_state": {"method": "r²SCAN", "program": "dft", "energy_above_hull_meV_per_atom": 29, "magnetic_order": "none"}, "notes_on_the_results": {"notes": ["By Löwdin's projections, S1's p orbital along the axis of Vzz holds 1.55 electrons, and the two across it 1.53 each on average; S2's p orbital along the axis of Vzz holds 1.56 electrons, and the two across it 1.53 each on average. These counts move charge from anions to cations, so they compare only between sites with like neighbours, and to about 0.03 electron. In our tests an imbalance of under 0.2 electron followed the gradient poorly.", "At Zr, Ta1, Ta2, C1 and C2, a coarser mesh of k-points may change the gradient by up to a quarter, or by 0.04 × 10²¹ V/m² where it is small.", "Where the asymmetry is near 1, Vzz's sign and axis say little."]}, "run_times": {"this_property": ["r²SCAN single point with electric field gradients, 2 runs (16 atoms): 17 s (405 k-points) and 27 s (847 k-points) on 16 vCPUs (AMD EPYC).", "r²SCAN single point (16 atoms, 384 k-points): 43 s on 16 vCPUs (AMD EPYC).", "Together these used 23 vCPU-minutes."]}}